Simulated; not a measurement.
{"formula": "Rb2PdF6", "space_group": "Fm-3m", "property": "orbital make-up of the electronic states", "method": {"name": "r²SCAN, with Löwdin's projections of the states", "program": "our DFT code", "known_error": "In our tests on 61 crystals, our DFT code and VASP agreed within 0.05 eV on a centre and 1 point on a share nine times in ten, but another choice of orbitals often changes a share by 10 to 60% of itself, and typically moves a centre by 0.1 eV, or by 0.3 for an early metal's d and 0.7 for a metal's p."}, "notes": ["Our DFT code projects the states on free atoms' orbitals, made orthogonal by Löwdin's method, and our own script averages over energy, so counts and shares are approximate.", "A shell's centre is the mean energy of the middle 80% of its filled states, over all its element's atoms, and its marks are the means around their 10% and 90% points. Its count includes its share of the bonds, so a formally empty shell has one too.", "What a shell has below the lowest energy that is counted, as in the 2s bands of N, O and F, is left out, so its count can be short.", "Energies are from the valence-band top, and states are counted down to −12 eV, or −17 for Rb 4p. A shell may have gaps between its marks, so its centre is a mean and needn't be a level. Weight in a distant band can pull a mark far out, and the centre too.", "The shares of the highest filled and the lowest empty state are means over any states that are degenerate with them. Those within 0.3 eV can differ, since a flatter band nearby can outweigh that state.", "The rest of the states lies in shells that aren't named, such as most elements' outer s, or in no orbital, as between the atoms. Most metals' empty p shells aren't projected on, so their neighbours' counts and shares take in part of that weight.", "These states are calculated without spin–orbit coupling, which would split Rb 4p.", "The remaining notes are on the crystal's structure and ground state.", "In our tests on compounds of Rh, Ir, Pd, Pt or Au with oxygen or a halogen, the gap in r²SCAN was typically 30 to 50% narrower than HSE06's, which may itself be too wide."], "structure": {"cell": {"a": 8.538}, "sites": [["Rb", "8c", 0.25, 0.25, 0.25], ["Pd", "4a", 0, 0, 0], ["F", "24e", 0.2246, 0, 0]], "relaxed_in": "r²SCAN", "starting_structure": "a calculated one from the Materials Project"}, "values": {"filled_shells": {"Rb 4p": {"electrons_per_atom": 6.0, "centre_eV": -7.33, "lower_mark_eV": -7.5, "upper_mark_eV": -7.0}, "Pd 4d": {"electrons_per_atom": 7.6, "centre_eV": -3.14, "lower_mark_eV": -5.3, "upper_mark_eV": 0.0}, "F 2p": {"electrons_per_atom": 5.6, "centre_eV": -2.29, "lower_mark_eV": -4.6, "upper_mark_eV": -0.8}}, "shares_within_0.3_eV_of_the_valence_band_top_percent": {"F 2p": 52, "Pd 4d": 45, "the rest": 3}, "shares_within_0.3_eV_of_the_conduction_band_bottom_percent": {"Pd 4d": 50, "F 2p": 46, "the rest": 4}, "shares_of_the_highest_filled_state_percent": {"F 2p": 54, "Pd 4d": 44, "the rest": 2}, "shares_of_the_lowest_empty_state_percent": {"Pd 4d": 52, "F 2p": 43, "the rest": 5}}, "ground_state": {"method": "r²SCAN", "program": "our DFT code", "energy_above_hull_meV_per_atom": 0, "magnetic_order": "none"}, "notes_on_the_results": {"notes": ["The highest energy at which Rb 4p holds most of the states is −7.11 eV, and the next band begins 1.65 eV above that."]}, "run_times": {"this_property": ["Our DFT code, r²SCAN single point with density of states (9 atoms, 5×5×5 k-mesh, 11×11×11 k-mesh for the density of states): 10 s on 4 vCPUs (AMD EPYC)."]}}